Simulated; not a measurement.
{"formula": "Eu3Ni13B2", "space_group": "P6/mmm", "property": "orbital make-up of the electronic states", "method": {"name": "r²SCAN, with Löwdin's projections of the states", "program": "our DFT code", "known_error": "In our tests on 61 crystals, our DFT code and VASP agreed within 0.05 eV on a centre and 1 point on a share nine times in ten, but another choice of orbitals often changes a share by 10 to 60% of itself, and typically moves a centre by 0.1 eV, or by 0.3 for an early metal's d and 0.7 for a metal's p."}, "notes": ["Our DFT code projects the states on free atoms' orbitals, made orthogonal by Löwdin's method, and our own script averages over energy, so counts and shares are approximate.", "A shell's centre is the mean energy of the middle 80% of its filled states, over all its element's atoms, and its marks are the means around their 10% and 90% points. Its count includes its share of the bonds, so a formally empty shell has one too.", "Energies are from the Fermi level, and states are counted down to −12 eV, or −17 for Eu 5d and B 2p. A shell may have gaps between its marks, so its centre is a mean and needn't be a level. Weight in a distant band can pull a mark far out, and the centre too.", "Densities of states are of both spins, and are converged to about 5%, except beside narrow peaks and in dips. Those at the Fermi level are averaged over about 0.1 eV, so beside a steep edge they take in its tail.", "The rest of the states lies in shells that aren't named, such as most elements' outer s, or in no orbital, as between the atoms. Most metals' empty p shells aren't projected on, so their neighbours' counts and shares take in part of that weight.", "The d shell of Eu is wide enough to take in part of the neighbours' states, so its weight in the filled states and at the Fermi level can be too high.", "These states are calculated without spin–orbit coupling, which would split Eu 4f.", "The remaining notes are on the crystal's structure and ground state.", "r²SCAN puts Eu's filled 4f levels too high, which narrows the gap of a compound of divalent Eu or closes it, and its volume can be 5% too small. It also binds trivalent Eu too weakly, by about 0.6 eV for each Eu atom beyond its usual error, in our test against measurement.", "r²SCAN can give a metal moments that are too large, or that the real one lacks, and can choose the wrong order."], "values": {"filled_shells": {"Eu 5d": {"electrons_per_atom": 2.2, "centre_eV": -3.04, "lower_mark_eV": -6.4, "upper_mark_eV": -0.9}, "Eu 4f": {"electrons_per_atom": 6.7, "centre_eV": -0.41, "lower_mark_eV": -1.0, "upper_mark_eV": -0.1}, "Ni 3d": {"electrons_per_atom": 8.8, "centre_eV": -2.01, "lower_mark_eV": -3.6, "upper_mark_eV": -0.7}, "B 2p": {"electrons_per_atom": 2.6, "centre_eV": -4.29, "lower_mark_eV": -6.3, "upper_mark_eV": -1.5}}, "states_at_the_fermi_level_per_eV_per_atom": 1.09, "mean_states_per_eV_per_atom_in_ranges_from_the_fermi_level": {"−1.5 to 0 eV": 2.38, "−0.3 to 0 eV": 2.24, "0 to 0.3 eV": 0.77, "0 to 1.5 eV": 0.5}, "shares_at_the_fermi_level_percent": {"Ni 3d": 47, "Eu 4f": 41, "Eu 5d": 3, "B 2p": 2, "the rest": 6}, "states_at_the_fermi_level_per_eV_per_atom_of_its_element": {"Eu 5d": 0.22, "Eu 4f": 2.71, "Ni 3d": 0.71, "B 2p": 0.21}}, "structure": {"cell": {"a": 5.007, "c": 10.714}, "sites": [["Eu", "1a", 0, 0, 0], ["Eu", "2e", 0, 0, 0.3259], ["Ni", "3g", 0.5, 0, 0.5], ["Ni", "4h", "1/3", "2/3", 0.3194], ["Ni", "6i", 0.5, 0, 0.132], ["B", "2c", "1/3", "2/3", 0]], "relaxed_in": "r²SCAN", "starting_structure": "a calculated one from the Open Quantum Materials Database"}, "ground_state": {"method": "r²SCAN", "program": "our DFT code", "energy_above_hull_meV_per_atom": 3, "magnetic_order": "ferrimagnetic"}, "notes_on_the_results": {"notes": ["Within 1.5 eV of the Fermi level the density of states, per eV and atom and averaged over about 0.1 eV, is highest (2.91) at −0.25 eV. Within 1.5 eV of the Fermi level it is lowest (0.31) at +1.20 eV."]}, "run_times": {"this_property": ["Our DFT code, r²SCAN single point with density of states (18 atoms, 256 k-points, 1,350-point k-mesh for the density of states, spin-polarised): 2.1 min on 16 vCPUs (AMD EPYC)."]}}